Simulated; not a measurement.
{"property": "XPS core-level shifts at a defect", "host": "zinc-blende BAs", "formula": "BAs", "space_group": "F-43m", "defect": "As on a site of B next to C on a site of As", "symbol": "As_B–C_As(-1)", "charge": -1, "series": ["Core-level shifts of C in zinc-blende BAs", "Core-level shifts of the host's atoms around a guest on a site of As next to As on a site of B in zinc-blende BAs"], "method": "Every value is calculated by DFT, and not measured, in the plane-wave PAW program VASP 6.6.1. The cell has 216 sites, on a lattice from r²SCAN in our DFT code, with one mean-value k-point, a cutoff of 410 eV and the PAW files As_GW, B_GW and C. The start is the lowest state of this charge in an earlier search of many sites, shapes and spins, in r²SCAN and HSE06. Its relaxation is in the meta-GGA r²SCAN, as a closed shell. That state's bonds, charges and core levels are used to choose at most three atoms, within 5.5 Å of the defect. On that structure, r²SCAN, the screened hybrid HSE06 and the GGA PBEsol give each one's binding energy as the difference of two total energies (ΔSCF), without and with a whole core hole. Its electron leaves the cell, the valence electrons relax, and the atoms and the other core electrons are held. The hole has no spin, and there is no spin–orbit coupling. Such an energy holds a constant of the PAW file, so only its shift is given, from a reference in the same supercell. Our own code aligns each cell with the perfect one by its far atoms' core levels, and takes out the potential of a charged defect's images, as Kumagai and Oba's point charges (Phys. Rev. B 89, 195205) in the crystal's calculated static permittivity. The warm-ups start from neutral atoms' density, which in a charged cell draws a harmless warning from VASP's mixer (BRMIX).", "definitions": "A positive shift is to a higher binding energy. It's that between two peaks of one sample, with one Fermi level, in the limit of few defects. A defect that moves the Fermi level also moves all the peaks together, which isn't counted. A charged defect's own potential is counted, with no screening by free carriers or by a nearby defect of the other sign. The initial-state part is from the Kohn–Sham core level in the ground state, and the screening part is the rest, which is negative where the electrons screen the hole better than at the reference. The final state is the one that an SCF with a closed shell reached, and there are no satellites, widths or intensities. Few atoms lie beside a dilute defect, so a shift doesn't show that its peak could be seen. A small v is a vacancy.", "lab_check": "This method missed its lab check, whose mark was a mean miss of 25%. On 36 shifts of a host's atom with one or two known bonds changed, r²SCAN's mean miss was 0.63 eV, or 56% of the measured shifts' mean size (59% in HSE06 and 52% in PBEsol). Of the 34 that were measured at 0.3 eV or more, it gave 33 the right sign and 1 almost no shift, but it gave the smaller shift of Si–H in silicon the wrong sign. All are lines of O, C, Si, Ge or As, so no metal's line was checked, and none was measured at a lone defect in a bulk crystal. They are of the same bond at a surface, at an interface or in a film, where its strain, screening and charge differ. Our shift was too large in 13 of the 14 where our defect was charged (mostly O–H), and too small in 15 of the 22 where it was neutral. On 6 shifts between two forms of a guest, mostly in heavily doped or implanted samples, r²SCAN's mean miss was 2.55 eV (89%), with every sign right. Most of that miss is from two shifts in SiO₂ between forms of opposite charge, which it made about 2.5 times too large.", "known_error": "In our tests in r²SCAN, a cell about twice as large moved 35 shifts at 16 charged defects by a mean 0.02 eV (1.5% of their mean size) and at most 0.08, and 12 shifts at 6 neutral ones by a mean 0.04 eV (6%) and at most 0.15, at a deep defect in silicon. A cutoff of 600 eV with harder PAW files for the light elements moved 20 shifts by a mean 0.01 eV (0.7%). Like atoms' core levels in the perfect cells differ by up to 0.04 eV, and mostly by under 0.01, so a shift of under 0.1 eV means little. Searching 61 defects again, with three times the random moves, found a lower state at 7 of their 183 stable charges (4%).", "notes": ["With one k-point, atoms that should be alike beside a deep defect in silicon can differ in their places and shifts, and the most shifted of them is the one given. This host has shown the same error.", "This PAW file for As freezes the shallow 3d shell that holds the hole, which can put its shifts off, above all beside O or F. ", "In our test on one pair of gas molecules, the frozen core of this PAW file for B made the B 1s shift 7% larger than all-electron ΔSCF's in PySCF."], "lines": [{"line": "C 1s", "atom": "C1", "which": "the defect's own C", "neighbours_in_r²SCAN": "3 B at 1.63 to 1.68 Å and 1 As at 2.16 Å", "against": "the line of C_As(-1) in the same crystal", "note": "With the hole the far atoms feel only part of the charge that they do of a hole in the perfect crystal (71% in r²SCAN, 72% in HSE06 and 71% in PBEsol). So some charge may have fallen towards that hole, or another final state may lie close by, and this shift is less sure.", "shift_eV": {"r²SCAN": -0.9, "HSE06": -0.97, "PBEsol": -0.76}, "agreement_between_methods": "The three methods agree on the sign. They span 0.21 eV, or 24% of their mean size.", "parts_in_r²SCAN_eV": {"initial_state": -0.25, "screening": -0.65}, "alignment_and_images_included_in_r²SCAN_eV": 0.06, "reference_sites_in_r²SCAN": [{"neighbours": "4 B at 1.72 to 1.73 Å"}]}, {"line": "As 3d", "atom": "As2", "which": "part of the defect itself, on no site of As's own or sharing one", "neighbours_in_r²SCAN": "1 C at 2.16 Å and 3 As at 2.45 to 2.47 Å", "against": "the line of As in the perfect crystal", "note": "With the hole the far atoms feel only part of the charge that they do of a hole in the perfect crystal (72% in r²SCAN and 70% in PBEsol). So some charge may have fallen towards that hole, or another final state may lie close by, and this shift is less sure.", "shift_eV": {"r²SCAN": -0.7, "HSE06": -0.67, "PBEsol": -0.67}, "agreement_between_methods": "The three methods agree on the sign. They span 0.03 eV, or 4% of their mean size.", "parts_in_r²SCAN_eV": {"initial_state": -0.24, "screening": -0.46}, "alignment_and_images_included_in_r²SCAN_eV": -0.28, "reference_sites_in_r²SCAN": [{"neighbours": "4 B at 2.07 Å"}]}, {"line": "B 1s", "atom": "B3", "which": "the B whose bonds the defect changes most, or one of several such, which is on or near a site of its own, 1.6 Å from the nearest part of the defect", "neighbours_in_r²SCAN": "1 C at 1.63 Å and 3 As at 2.07 to 2.19 Å", "against": "the line of B in the perfect crystal", "shift_eV": {"r²SCAN": -0.27, "HSE06": -0.26, "PBEsol": -0.29}, "agreement_between_methods": "The three methods agree on the sign. They span 0.03 eV, or 11% of their mean size.", "parts_in_r²SCAN_eV": {"initial_state": -0.34, "screening": 0.07}, "alignment_and_images_included_in_r²SCAN_eV": -0.27, "reference_sites_in_r²SCAN": [{"neighbours": "4 As at 2.07 Å"}]}], "structure_in_r²SCAN": {"shape": "One C lies 0.51 Å from a 4-fold site of As, with 3 B at 1.63 to 1.68 Å and 1 As at 2.16 Å. One As lies 0.44 Å from a 4-fold site of B, with 1 C at 2.16 Å, 3 As at 2.45 to 2.47 Å and 3 B at 2.83 to 2.93 Å. Those two atoms are 2.16 Å apart.", "largest_force_eV_per_Å": 0.02, "triplet_above_the_closed_shell_at_this_structure_and_k_point_eV": 0.51, "references": {"C_As(-1)": "One C lies on a 4-fold site of As, with 4 B at 1.72 to 1.73 Å."}, "primitive_cell_Å": ["2.3922 -2.3922 0.0000", "-2.3922 0.0000 -2.3922", "2.3922 2.3922 0.0000"], "supercell_matrix": [[-3, 0, 3], [-3, 0, -3], [-3, -6, -3]], "nearest_image_Å": 14.4}, "run_times": ["r²SCAN relaxation in VASP, with core levels and a triplet's single point, 2 runs (216 atoms): 720 to 1,411 s each on 16 vCPUs (AMD EPYC).", "r²SCAN relaxation of the perfect cell in VASP, with core levels (216 atoms): 276 s on 16 vCPUs (AMD EPYC).", "r²SCAN single point in VASP, and its Bader charges in critic2 (216 atoms): 267 s on 16 vCPUs (AMD EPYC).", "r²SCAN single points without a core hole and with each, in VASP, from a semilocal warm-up, 4 runs (216 atoms): 414 to 747 s each on 16 vCPUs (AMD EPYC, Intel Xeon).", "HSE06 single point without a core hole, in VASP, from a semilocal warm-up, 3 runs (216 atoms): 649 to 838 s each on 16 vCPUs (AMD EPYC, Intel Xeon).", "HSE06 single point with a core hole, in VASP, from a semilocal warm-up, 6 runs (216 atoms): 752 to 1,327 s each on 16 vCPUs (AMD EPYC).", "PBEsol single points without a core hole and with each, in VASP, from a semilocal warm-up, 4 runs (216 atoms): 156 to 387 s each on 16 vCPUs (AMD EPYC, Intel Xeon).", "PBEsol single point without a core hole, in VASP, from a semilocal warm-up (216 atoms): 110 s on 16 vCPUs (AMD EPYC)."]}